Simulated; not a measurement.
{"formula": "Ba3P6O6N8", "space_group": "P-3", "property": "spin–orbit splittings at the band edges", "method": {"name": "r²SCAN with spin–orbit coupling", "program": "dft", "known_error": "In our tests on 11 semiconductors with no atom heavier than tellurium, r²SCAN's split-off energies were typically 5% under the measured ones (in Carrier and Wei, arXiv:cond-mat/0403409), while its gaps are usually too narrow, and its spin splittings have had only one test against measurement (Sakano et al., arXiv:1205.3005)."}, "notes": ["The bands, and so the gap, were made self-consistent with spin–orbit coupling, with no atom moved.", "The crystal has an inversion, which with time reversal keeps every level twofold, so no band's spins are split.", "Coordinates of k are in the reciprocal axes of the conventional cell.", "The remaining notes are on the crystal's structure and ground state.", "The gap in r²SCAN is typically 20 to 30% too narrow, by our tests."], "values": {"r²SCAN_gap_without_the_coupling_eV": 5.12, "r²SCAN_gap_with_the_coupling_eV": 5.12, "valence_top_at": "near k = (0, 0, 0.18)", "conduction_bottom_at": "near k = (0.67, −0.33, 0.41)", "valence_spin_splitting_meV": 0, "valence_spin_splitting_coefficient_α_eV_Å": 0, "conduction_spin_splitting_meV": 0, "conduction_spin_splitting_coefficient_α_eV_Å": 0}, "structure": {"cell": {"a": 7.419, "c": 6.335}, "sites": [["Ba", "1a", 0, 0, 0], ["Ba", "2d", "1/3", "2/3", 0.1145], ["P", "6g", 0.1764, 0.4001, 0.6027], ["O", "6g", 0.0773, 0.368, 0.8211], ["N", "2d", "1/3", "2/3", 0.5724], ["N", "6g", 0.023, 0.3283, 0.4019]], "relaxed_in": "r²SCAN", "starting_structure": "a measured one from the Crystallography Open Database"}, "ground_state": {"method": "r²SCAN", "program": "dft", "energy_above_hull_meV_per_atom": 0, "magnetic_order": "none"}, "notes_on_the_results": {"notes": ["Without the coupling, neither edge is a threefold level that lies clear of the other bands, so no split-off energy is given."]}, "run_times": {"this_property": ["r²SCAN+SOC single point with band energies (23 atoms, 36 k-points, with a search for the band edges): 3.4 min on 16 vCPUs (AMD EPYC)."]}}